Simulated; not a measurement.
{"formula": "Ba2Ta2S7", "space_group": "C2/m", "property": "refractive index and optical absorption", "method": {"name": "r²SCAN+rVV10 by independent particles, moved to HSE06's gap, without excitons, local fields, phonons or spin–orbit coupling", "program": "dft", "known_error": "In our tests on 54 crystals with direct gaps over 1.2 eV, it missed the refractive index measured below the gap by 3% on average, while Abbe numbers were about a quarter too high, and absorption near the edge was often only half the measured."}, "notes": ["The onsets share the error of HSE06's gap. In our tests on 150 semiconductors to which it gave 1 to 4 eV, HSE06 missed the measured gap by 0.3 eV on average, and was up to about 1 eV too narrow in ionic ones.", "Coordinates of k are in the reciprocal axes of the conventional cell.", "The remaining notes are on the crystal's structure and ground state.", "The gap in r²SCAN+rVV10 is typically 20 to 30% too narrow, by our tests."], "values": {"refractive_index_at_long_wavelengths": 2.24, "electronic_permittivity": 5.04, "refractive_index_at_589_nm": 2.42, "refractive_index_at_589_nm_by_polarisation": {"along b": 2.4, "at 30° from c": 2.41, "at 40° from a": 2.46}, "birefringence_at_long_wavelengths": 0.052, "birefringence_at_589_nm": 0.063, "abbe_number": 8.0, "onset_of_direct_absorption_at_1_per_μm_eV": 3.03, "onset_above_band_gap_eV": 0.27, "onset_of_direct_absorption_at_10_per_μm_eV": 3.14, "direct_absorption_at_589_nm_per_μm": 0, "efficiency_of_an_ideal_solar_cell_0.5_μm_thick_by_direct_absorption_percent": 4.1}, "structure": {"cell": {"a": 9.926, "b": 11.473, "c": 6.302, "beta": 100}, "sites": [["Ba", "4g", 0, 0.2756, 0], ["Ta", "4i", 0.2277, 0, 0.4418], ["S", "2c", 0, 0, 0.5], ["S", "4i", 0.3703, 0, 0.7576], ["S", "8j", 0.2348, 0.3398, 0.7443]], "relaxed_in": "r²SCAN+rVV10", "starting_structure": "a calculated one from the Alexandria database"}, "ground_state": {"method": "r²SCAN+rVV10", "program": "dft", "energy_above_hull_meV_per_atom": 178, "magnetic_order": "none"}, "notes_on_the_results": {"notes": ["Every transition is moved up by 0.59 eV, which makes the least direct gap 2.87 eV, as in HSE06. The band gap in HSE06 is 2.76 eV, and without phonons nothing is absorbed between the two.", "The transition across r²SCAN+rVV10's least direct gap, at the zone-boundary point k = (0, 1, 0.5), is forbidden or nearly so: its Kane energy 2|p|²/m is under 0.01 eV. The first transition at that point whose mean Kane energy is 1 eV or more lies 0.58 eV higher.", "The polarisations' onsets lie close together: their spread, from where one reaches 1 per μm to where all do, is 0.06 eV.", "Up to 10 eV, the mean ε₂, smoothed by 0.1 eV, has peaks of 7.3 at 4.4 eV and 6.1 at 8.0 eV.", "Sunlight (AM1.5G) offers 3.4 mA/cm² above the band gap of 2.76 eV, of which a film 500 nm thick on a mirror, with no reflection at its front, absorbs 1.8 by direct transitions. With only the radiative loss of a perfect absorber with that gap, a film's efficiency would be 4.1%."]}, "run_times": {"this_property": ["HSE06 single point with band energies (11 atoms, 24 k-points, bands at 5 k-points): 18 s on 16 vCPUs (AMD EPYC).", "r²SCAN+rVV10 single point with independent-particle optics (11 atoms, 48 k-points, 24-point k-mesh for the optics, 126 bands, k·p interpolation between the k-points): 59 s on 4 vCPUs (AMD EPYC).", "r²SCAN+rVV10 single point with independent-particle optics (11 atoms, 48 k-points, 1 k-point for the optics, 42 empty bands): 28 s on 4 vCPUs (AMD EPYC).", "Together these used 11 vCPU-minutes."]}}